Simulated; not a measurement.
{"material": "amorphous SiO₂/largely crystalline HfO₂ with an oxide layer of 50% Po and 50% Zr", "family": "dipole layers between amorphous silica and largely crystalline hafnia", "design": {"dopant": "Zr", "codopant": "Po", "share": 50}, "added_cations_1e14_per_cm2": {"Po": 3.63, "Zr": 3.63}, "method": "Learned potentials made this structure. NEP89 quenched the two films, and PET-MAD relaxed them, and then, with every mass set to 25 u, melted the middle of the stack at 5000 K, held it at 3200 K for 4.5 ps, cooled it to 1400 K in 9 ps and then to 100 K, and relaxed it. r²SCAN at 500 eV (PAW, Γ point, dipole correction) then relaxed it for up to 12 steps, towards 0.12 eV/Å. Atoms tagged 0 stayed where the potentials put them, and those tagged 2 moved as one body. The undoped stacks' and crystalline oxides' values were calculated beforehand in the DFT code, with the same PAW files. A threshold shift is the vacuum step of a blank, which is the same stack with a layer of HfO₂, less this stack's.", "check_against_measurements": "This method missed its check: for six elements, differences between mean shifts were 0.32 V off, where 0.25 was allowed and predicting no change gives 0.44. That supports a large change's direction, and not its size. The other quantities are unchecked. No measured shift was compared for Po. No measured shift was compared for Zr.", "limits": "There is no silicon channel, gate metal or fixed charge, and the layer was put at the interface by hand. The potentials have no explicit long-range electrostatics. PET-MAD's energies favour large dipoles more than r²SCAN's do, so it probably exaggerates differences between layers. The slab's free faces can set its gap. The melt's height is fixed by an assumed volume for each oxide, which the added thickness mostly repeats.", "note": "This is one small glass. Its step scatters from glass to glass by 0.6 to 1.2 V, depending on the layer, so only the mean of many is a prediction. A state's shares are as the DFT code divides it among the atoms, and another division would give other shares.", "zero_of_the_shifts": "The blank only adds HfO₂ to HfO₂, which should shift nothing, yet its vacuum step lies 0.26 ± 0.05 V from that of the stack with no layer, for an unknown cause. So the zero of these shifts is unsure by about that much, and those from the blank were mostly more negative than the measured ones.", "threshold_shift_of_all_cells_V": {"mean": -0.656, "standard_error": 0.065, "cells": 125, "mean_from_the_stack_with_no_layer": -0.385}, "r2SCAN": {"vacuum_step_hafnia_less_silica_eV": -1.194, "slab_gap_eV": 3.588, "highest_filled_state_shares": {"O": 0.96, "Si": 0.0, "Hf": 0.04, "Po": 0.0, "Zr": 0.0}, "lowest_empty_state_shares": {"O": 0.48, "Si": 0.01, "Hf": 0.02, "Po": 0.48, "Zr": 0.02}, "threshold_shift_V": -0.66, "largest_force_left_eV_per_angstrom": 0.078, "dopants": {"Po": {"effective_coordination_number": 3.7, "oxygen_bond_angstrom": 2.089, "share_of_its_oxygens_on_Si": 0.38, "share_of_its_oxygens_on_Hf": 0.23}, "Zr": {"effective_coordination_number": 4.88, "oxygen_bond_angstrom": 2.058, "share_of_its_oxygens_on_Si": 0.42, "share_of_its_oxygens_on_Hf": 0.42}}, "Si_O_Si_bridges": 41, "oxygens_on_one_Si": 14, "O_O_bonds": 0}, "structure_from_the_learned_potentials": {"cell_angstrom": [10.5, 10.5, 29.0], "elements": "O O O O O O O O O O Si O O Si O Si O Si Si Si O O Si O Si Si O O O O O O O O O Si Si Si Si O O O O Si Si Si Si O O O O O O Si O Si Si Si O Si Si O O O Si O O O O O O O Hf O O Hf O O O Hf Hf O Hf O Hf Hf Hf Hf O Hf O O Hf O O O Hf Hf Hf O O O O O O O O O O O O Hf Hf O Hf Hf O O O Hf O O Hf O O O O O Hf O O O O O O Hf O O Hf O O O O Hf O O Po O Zr O O O O O O O O O O Po Zr Po Zr O O Po O Zr", "tags": "000000101001100110010111001110000001011111110011010100101011101010111111111211222211112211212122112222211112221211221211111121212122122122112222111111111111111111111111", "positions_angstrom": [[5.554, 1.892, 6.009], [6.562, 4.452, 5.501], [10.26, 9.547, 7.447], [0.335, 1.472, 8.565], [4.855, 10.169, 7.374], [3.696, 0.195, 5.033], [10.276, 3.64, 11.099], [0.95, 10.071, 5.12], [10.158, 7.585, 13.301], [6.982, 8.707, 7.475], [5.445, 3.518, 6.303], [3.513, 7.279, 13.507], [3.288, 9.19, 9.617], [2.313, 3.588, 5.937], [0.058, 5.784, 7.712], [3.432, 7.605, 9.336], [2.084, 5.449, 15.186], [0.138, 5.9, 6.098], [1.889, 1.726, 8.169], [4.439, 7.223, 12.206], [4.656, 7.613, 8.279], [2.198, 6.976, 8.54], [0.221, 6.071, 17.013], [8.107, 3.752, 9.342], [2.177, 0.62, 5.493], [10.296, 10.442, 8.775], [5.571, 6.045, 12.352], [3.317, 1.904, 18.373], [1.286, 5.42, 18.05], [8.821, 9.131, 5.416], [3.919, 3.954, 5.846], [5.776, 3.847, 7.893], [0.394, 7.495, 5.748], [2.238, 0.575, 7.102], [6.264, 9.827, 5.233], [5.453, 10.008, 11.198], [7.304, 8.705, 5.861], [2.36, 10.271, 10.36], [0.904, 6.149, 9.089], [1.49, 5.009, 12.538], [8.801, 0.015, 9.456], [6.443, 5.66, 9.936], [3.661, 6.922, 10.793], [3.635, 1.954, 12.276], [7.601, 5.665, 5.943], [6.919, 4.729, 8.697], [8.384, 0.299, 11.03], [1.571, 4.832, 9.811], [7.612, 5.646, 7.566], [5.034, 2.695, 12.652], [9.173, 5.46, 5.497], [9.344, 9.82, 11.852], [2.057, 3.175, 7.484], [10.387, 9.056, 5.904], [0.181, 7.069, 10.217], [5.102, 0.3, 5.889], [6.899, 5.659, 11.509], [5.566, 8.991, 8.239], [2.549, 2.905, 11.463], [8.891, 6.595, 13.384], [8.688, 3.404, 10.84], [7.103, 7.134, 5.406], [8.069, 6.705, 11.946], [1.957, 2.213, 5.071], [1.372, 4.071, 11.229], [1.336, 4.87, 5.587], [5.858, 9.57, 9.701], [7.579, 4.19, 11.792], [2.902, 1.427, 13.59], [9.4, 5.068, 13.566], [2.598, 1.194, 9.541], [6.86, 0.156, 11.661], [6.736, 5.693, 19.804], [9.307, 1.098, 18.146], [6.643, 7.22, 18.309], [1.375, 7.225, 22.435], [8.488, 2.584, 16.293], [4.985, 4.552, 20.122], [8.375, 5.86, 23.91], [10.125, 4.56, 23.539], [4.877, 1.976, 22.438], [4.877, 5.857, 23.907], [10.411, 5.222, 19.851], [8.119, 9.697, 19.829], [1.79, 3.295, 18.049], [8.523, 8.177, 18.582], [6.623, 9.809, 23.537], [6.628, 4.564, 23.538], [8.386, 1.753, 20.339], [6.636, 0.535, 19.875], [6.624, 8.337, 22.145], [1.729, 4.187, 20.12], [1.374, 1.975, 22.439], [1.362, 6.79, 20.294], [1.374, 8.665, 23.96], [8.373, 0.607, 23.914], [4.784, 8.325, 18.562], [9.974, 0.334, 19.821], [10.123, 9.811, 23.538], [3.126, 3.086, 22.153], [10.125, 3.087, 22.151], [8.372, 8.666, 23.957], [4.878, 3.417, 23.964], [0.192, 0.941, 14.562], [7.929, 0.344, 14.685], [4.75, 7.048, 20.199], [6.607, 4.388, 18.049], [4.872, 0.607, 23.909], [10.125, 8.336, 22.148], [3.125, 8.338, 22.147], [1.312, 1.223, 20.148], [8.374, 7.225, 22.432], [3.038, 5.734, 19.675], [1.963, 9.7, 11.849], [4.874, 7.225, 22.433], [3.126, 4.56, 23.54], [2.883, 9.441, 18.899], [1.376, 5.856, 23.908], [9.561, 6.429, 18.131], [4.988, 3.194, 18.705], [8.295, 7.061, 20.328], [3.52, 4.424, 18.036], [1.551, 8.919, 17.53], [5.606, 9.671, 17.304], [8.376, 3.418, 23.964], [7.787, 6.953, 14.553], [10.122, 5.808, 21.952], [4.917, 1.838, 20.356], [8.375, 1.974, 22.439], [3.254, 7.262, 17.758], [1.374, 3.414, 23.967], [3.117, 0.559, 21.953], [5.422, 0.91, 15.031], [3.125, 5.81, 21.953], [10.121, 0.558, 21.954], [3.261, 0.585, 19.878], [4.874, 8.665, 23.961], [6.622, 0.559, 21.953], [8.356, 2.945, 18.345], [10.06, 5.009, 16.028], [1.372, 0.606, 23.912], [6.627, 5.809, 21.95], [6.628, 3.087, 22.15], [3.123, 9.812, 23.538], [5.052, 9.815, 19.952], [0.827, 9.768, 9.798], [6.803, 5.62, 15.952], [0.831, 0.133, 16.914], [0.294, 8.52, 11.661], [5.137, 6.734, 15.816], [10.422, 9.052, 18.88], [8.389, 4.493, 19.866], [6.549, 1.83, 18.362], [8.555, 1.873, 11.284], [4.18, 0.588, 11.367], [5.897, 3.996, 15.068], [10.308, 3.475, 18.612], [8.283, 9.316, 16.772], [0.809, 7.426, 16.38], [0.657, 4.251, 14.35], [1.982, 0.794, 15.242], [6.547, 2.294, 14.047], [3.109, 7.113, 15.452], [1.745, 2.626, 16.173], [2.69, 9.191, 15.749], [6.546, 9.543, 15.492], [5.158, 8.693, 12.082], [9.381, 0.775, 16.097]]}, "structure_after_r2SCAN": {"cell_angstrom": [10.5, 10.5, 29.0], "elements": "O O O O O O O O O O Si O O Si O Si O Si Si Si O O Si O Si Si O O O O O O O O O Si Si Si Si O O O O Si Si Si Si O O O O O O Si O Si Si Si O Si Si O O O Si O O O O O O O Hf O O Hf O O O Hf Hf O Hf O Hf Hf Hf Hf O Hf O O Hf O O O Hf Hf Hf O O O O O O O O O O O O Hf Hf O Hf Hf O O O Hf O O Hf O O O O O Hf O O O O O O Hf O O Hf O O O O Hf O O Po O Zr O O O O O O O O O O Po Zr Po Zr O O Po O Zr", "tags": "000000101001100110010111001110000001011111110011010100101011101010111111111211222211112211212122112222211112221211221211111121212122122122112222111111111111111111111111", "positions_angstrom": [[5.554, 1.892, 6.009], [6.562, 4.452, 5.501], [10.26, 9.547, 7.447], [0.335, 1.472, 8.565], [4.855, 10.169, 7.374], [3.696, 0.195, 5.033], [10.254, 3.646, 11.077], [0.95, 10.071, 5.12], [10.199, 7.559, 13.245], [6.982, 8.707, 7.475], [5.445, 3.518, 6.303], [3.472, 7.314, 13.448], [3.289, 9.184, 9.629], [2.313, 3.588, 5.937], [0.058, 5.784, 7.712], [3.428, 7.602, 9.323], [2.114, 5.504, 15.129], [0.138, 5.9, 6.098], [1.889, 1.726, 8.169], [4.433, 7.244, 12.178], [4.656, 7.613, 8.279], [2.196, 6.985, 8.522], [0.321, 6.217, 16.903], [8.091, 3.746, 9.343], [2.177, 0.62, 5.493], [10.296, 10.442, 8.775], [5.588, 6.093, 12.345], [3.499, 2.055, 18.228], [1.378, 5.527, 17.911], [8.821, 9.131, 5.416], [3.919, 3.954, 5.846], [5.776, 3.847, 7.893], [0.394, 7.495, 5.748], [2.238, 0.575, 7.102], [6.264, 9.827, 5.233], [5.448, 10.025, 11.179], [7.304, 8.705, 5.861], [2.367, 10.281, 10.348], [0.902, 6.164, 9.074], [1.474, 4.998, 12.525], [8.806, 0.033, 9.465], [6.419, 5.667, 9.916], [3.662, 6.911, 10.773], [3.658, 2.014, 12.197], [7.601, 5.665, 5.943], [6.919, 4.729, 8.697], [8.381, 0.305, 11.036], [1.553, 4.846, 9.796], [7.612, 5.646, 7.566], [5.049, 2.794, 12.507], [9.173, 5.46, 5.497], [9.34, 9.82, 11.851], [2.057, 3.175, 7.484], [10.387, 9.056, 5.904], [0.187, 7.09, 10.201], [5.102, 0.3, 5.889], [6.891, 5.681, 11.476], [5.566, 8.991, 8.239], [2.518, 2.914, 11.408], [8.906, 6.594, 13.299], [8.67, 3.41, 10.839], [7.103, 7.134, 5.406], [8.094, 6.706, 11.851], [1.957, 2.213, 5.071], [1.346, 4.083, 11.208], [1.336, 4.87, 5.587], [5.87, 9.575, 9.694], [7.543, 4.198, 11.779], [2.997, 1.506, 13.552], [9.374, 5.059, 13.498], [2.61, 1.194, 9.529], [6.856, 0.159, 11.662], [6.863, 5.905, 19.682], [9.419, 1.278, 18.015], [6.764, 7.418, 18.172], [1.511, 7.453, 22.304], [8.671, 2.8, 16.169], [5.129, 4.757, 19.994], [8.51, 6.087, 23.78], [10.261, 4.788, 23.409], [5.013, 2.204, 22.307], [5.013, 6.084, 23.776], [10.535, 5.421, 19.749], [8.238, 9.908, 19.694], [1.901, 3.407, 18.031], [8.642, 8.382, 18.47], [6.759, 10.036, 23.406], [6.764, 4.791, 23.407], [8.516, 1.963, 20.204], [6.771, 0.75, 19.756], [6.759, 8.564, 22.014], [1.846, 4.397, 20.033], [1.51, 2.202, 22.308], [1.49, 7.004, 20.134], [1.51, 8.893, 23.829], [8.509, 0.835, 23.783], [4.896, 8.526, 18.463], [10.095, 0.551, 19.697], [10.259, 10.038, 23.407], [3.262, 3.314, 22.022], [10.261, 3.314, 22.021], [8.508, 8.894, 23.826], [5.014, 3.644, 23.833], [0.314, 1.104, 14.464], [7.976, 0.565, 14.617], [4.89, 7.259, 20.081], [6.72, 4.599, 17.894], [5.007, 0.835, 23.779], [10.261, 8.564, 22.017], [3.261, 8.565, 22.017], [1.453, 1.46, 19.934], [8.51, 7.452, 22.302], [3.17, 5.935, 19.554], [1.963, 9.748, 11.847], [5.01, 7.452, 22.302], [3.262, 4.788, 23.409], [3.04, 9.657, 18.735], [1.512, 6.083, 23.777], [9.706, 6.653, 18.033], [5.119, 3.392, 18.582], [8.42, 7.272, 20.199], [3.612, 4.577, 17.953], [1.644, 9.038, 17.484], [5.723, 9.866, 17.186], [8.512, 3.645, 23.833], [7.802, 7.027, 14.433], [10.258, 6.035, 21.821], [5.054, 2.05, 20.225], [8.511, 2.201, 22.309], [3.359, 7.389, 17.736], [1.51, 3.642, 23.836], [3.253, 0.786, 21.822], [5.481, 1.059, 14.937], [3.261, 6.037, 21.822], [10.256, 0.786, 21.824], [3.416, 0.778, 19.75], [5.01, 8.892, 23.83], [6.758, 0.786, 21.822], [8.49, 3.149, 18.196], [10.054, 5.231, 15.925], [1.508, 0.834, 23.781], [6.762, 6.036, 21.819], [6.764, 3.315, 22.02], [3.259, 10.039, 23.407], [5.19, 10.018, 19.833], [0.837, 9.77, 9.788], [6.83, 5.738, 15.842], [0.883, 0.194, 16.788], [0.32, 8.54, 11.638], [5.171, 6.838, 15.708], [10.542, 9.248, 18.808], [8.496, 4.71, 19.722], [6.687, 2.03, 18.225], [8.538, 1.883, 11.312], [4.194, 0.616, 11.334], [5.976, 4.096, 14.957], [10.42, 3.643, 18.552], [8.376, 9.478, 16.644], [0.971, 7.552, 16.27], [0.649, 4.317, 14.348], [2.09, 0.9, 15.212], [6.557, 2.418, 13.894], [3.131, 7.188, 15.404], [1.787, 2.723, 16.157], [2.82, 9.305, 15.708], [6.628, 9.719, 15.393], [5.141, 8.717, 12.065], [9.478, 0.952, 15.968]]}, "run_times": ["melt and quench of 2 cells with the learned potential PET-MAD, 64 runs (168 atoms): 2,238 to 5,325 s each on 4 vCPUs (AMD EPYC, Intel Xeon).", "r²SCAN relaxation, 127 runs (168 atoms): 553 to 5,381 s each on 16 vCPUs (AMD EPYC, Intel Xeon).", "HSE06 single point, 4 runs (168 atoms): 785 to 1,457 s each on 16 vCPUs (AMD EPYC, Intel Xeon)."]}